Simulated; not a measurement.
{"formula": "CaV2O6", "space_group": "C2/m", "property": "point defect", "of": {"defect": "Ni on V's site"}, "method": {"name": "HSE06 supercell at one k-point, with the atoms held where r²SCAN left them after a search in PBEsol, and corrected for its size", "program": "VASP 6.6.1, with our DFT code for the band gap and the permittivities, and pydefect 0.10.1 for the correction", "known_error": "Twelve levels of V to Ni in five semiconductors, none an oxide or halide, lay 0.2 eV too near the valence band on average and up to 0.75."}, "notes": ["Charges from +3 to −3 were calculated, in a supercell of 54 atoms whose images lie 9.5 Å apart. There, at one mean-value k-point, away from Γ, VASP relaxed 32 defect structures with PBEsol, and then, with r²SCAN, the best at each charge that the defect held. A relaxation stops, often at its first step in the second functional, once it is predicted to gain under 4 meV more in the first or 8 meV in the second, and that gain is counted. One that runs out of steps may have up to 50 meV left. The size correction (after Kumagai and Oba) uses a static permittivity of 7.4 to 17.5 by axis.", "Where Ni has a partly filled d or f shell, its levels are less sure, since its structures and spins are r²SCAN's, and a hybrid too can misplace such a shell.", "Only the nearest neighbours are listed, so longer bonds may be left out.", "The remaining notes are on the crystal's structure and ground state.", "In our tests on thirteen oxides of pentavalent V, the gap in r²SCAN was from 13% narrower than the measured one to 30% wider, and more often wider."], "caution": "Some of these results are doubtful; see the notes after them.", "structure": {"cell": {"a": 10.114, "b": 3.636, "c": 7.131, "beta": 103.5}, "sites": [["Ca", "2a", 0, 0, 0], ["V", "4i", 0.2362, 0, 0.6712], ["O", "4i", 0.0902, 0, 0.7284], ["O", "4i", 0.246, 0, 0.3964], ["O", "4i", 0.3601, 0, 0.874]], "relaxed_in": "r²SCAN", "starting_structure": "a calculated one from the Materials Project"}, "values": {"host_band_gap_eV": 4.51, "stable_charges": [2, 1, 0, -1, -2], "transition_levels": [{"charges": "+2/+1", "above_valence_band_eV": 0.56, "below_conduction_band_eV": 3.95}, {"charges": "+1/0", "above_valence_band_eV": 1.21, "below_conduction_band_eV": 3.3}, {"charges": "0/-1", "above_valence_band_eV": 3.33, "below_conduction_band_eV": 1.17}, {"charges": "-1/-2", "above_valence_band_eV": 3.57, "below_conduction_band_eV": 0.94}]}, "ground_state": {"method": "r²SCAN", "program": "our DFT code", "energy_above_hull_meV_per_atom": 0, "magnetic_order": "none"}, "notes_on_the_results": {"notes": ["VASP then ran HSE06 on five of the defect's structures and on the perfect cell, with the atoms held. Those are the states that were stable in r²SCAN or might become so, and the hybrid hasn't tested any other charge. The valence-band top is the perfect cell's highest level, moved by r²SCAN's step from its k-point to the true top, and the gap of 4.5 eV is HSE06's by our DFT code.", "As the Fermi level rises through the gap, the defect's charge goes from +2 to +1, then 0, then −1, then −2. (+2/+1) lies 0.56 eV above the valence-band top and 3.95 eV below the conduction-band bottom. (+1/0) lies 1.21 eV above the valence-band top and 3.30 eV below the conduction-band bottom. (0/−1) lies 3.33 eV above the valence-band top and 1.17 eV below the conduction-band bottom. (−1/−2) lies 3.57 eV above the valence-band top and 0.94 eV below the conduction-band bottom.", "Counting from the valence-band top, the study from r²SCAN's energies, in the same gap, has (+2/+1) at 0.72 eV; (+1/0) at 1.57 eV; (0/−1) at 2.82 eV; (−1/−2) at 3.65 eV.", "At a charge of −2, with three unpaired electrons and 68% of the atoms' spin on one Ni, it has 5 O at 1.76 to 2.02 Å, where V had 5 O at 1.62 to 1.99 Å. At a charge of −1, with four unpaired electrons and 79% of the atoms' spin on one Ni and one O, it has 5 O at 1.70 to 1.98 Å, where V had 5 O at 1.62 to 1.99 Å. At a charge of 0, with one unpaired electron and 65% of the atoms' spin on one Ni, it has 5 O at 1.78 to 2.07 Å, where V had 5 O at 1.62 to 1.99 Å, and lies 0.3 Å off the site, and one O atom has moved 1.3 Å off its site. At a charge of +1, it has 5 O at 1.73 to 1.86 Å, where V had 4 O at 1.62 to 1.90 Å, and lies 0.5 Å off the site, and one O atom has moved 1.2 Å off its site. At a charge of +2, with three unpaired electrons and 73% of the atoms' spin on one Ni and two O, it has 4 O at 1.76 to 1.89 Å, where V had 4 O at 1.62 to 1.90 Å, and lies 0.5 Å off the site, and one O atom has moved 1.4 Å off its site.", "At a charge of +2, HSE06 leaves a force of 2.2 eV/Å, net of any in the perfect cell, on an atom, so that state might gain up to some tenths of an eV by relaxing.", "The charge −1 is stable by only 0.12 eV, which is within this method's error, so it may not be stable at all. In such a compound of V, HSE06's gap may be too wide as well as too narrow, and the levels' depths err with it.", "The remaining notes are on the crystal's structure and ground state.", "Only estimates put some other structures of this formula higher, so one may still be lower. They rest partly on stored DFT results in our DFT code's r²SCAN and our DFT code's r²SCAN+rVV10, shifted by a fit to the scale of our DFT code's r²SCAN, and partly on a structure that a learned potential relaxed, and DFT didn't."]}, "run_times": {"this_property": ["Our DFT code, r²SCAN single point (9 atoms, 100 k-points): 4 s on 4 vCPUs (AMD EPYC 9R45).", "Our DFT code, HSE06 single point with band energies (9 atoms, 50 k-points, bands at 4 k-points): 35 s on 16 vCPUs (AMD EPYC).", "Our DFT code, r²SCAN single point with band energies (9 atoms, 162 k-points, bands at 4 k-points): 9 s on 4 vCPUs (AMD EPYC).", "Our DFT code, r²SCAN DFPT Γ-point phonons, permittivity and Born charges with their ground state (9 atoms, 100 k-points, 100-point k-mesh for the density and further k-points of its own for the field's response): 62 s on 4 vCPUs (Intel Xeon Platinum 8488C).", "pydefect, finite-size charge corrections, 38 runs: 2 to 3 s each on 4 vCPUs (AMD EPYC), summing to 84 s.", "Its runs, timed or not, include those on the perfect crystal, and the semilocal search for the defect's structures."]}}